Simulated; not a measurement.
{"step": "IrF* → Ir* + F*", "covered_by": "B*, 18 in the cell, or 16.4 a nm²", "face": "Ir(211)", "about": "Part of a network of reactions for the thermal atomic layer deposition of Ir on itself. The slab was cut from the crystal at rev-vdW-DF2's lattice (a = 3.859 Å), and is 8.5 Å thick, with its lowest 50% of atoms held. It has (111) terraces three atoms wide, between (100) steps. In rev-vdW-DF2's tests of this slab with Cl, CO and an adatom, a finer k-mesh than the energies' moved an energy of adsorption by up to 0.008 eV (0.4%), a wider cell (where the site was the same) by 0.009 eV (0.5%), and more held layers by 0.02 eV (1.2%), where the percentages are of those energies' mean size.", "method": "Plane-wave PAW DFT in our DFT code. rev-vdW-DF2 made the structures and vibrations, from starts that learned potentials proposed, and r²SCAN+rVV10, optB88-vdW and RPBE are single points on those structures. optB88-vdW is close kin to rev-vdW-DF2, so their agreement shows little. RPBE has no dispersion, so it binds large fragments too weakly, to the slab and to each other. A star marks what is adsorbed. Energies are electronic, with no zero-point energy unless they say so. PET-MAD ran with D3 dispersion. The slab is Ir72, with its lowest 36 atoms held, in a cell of 1.09 nm² by 25 Å, with a dipole correction. Its k-mesh is 2×2 shifted for structures and 3×3 shifted for energies, which are extrapolated from a Gaussian smearing of 0.2 eV. Each energy had a search for lower electronic states. rev-vdW-DF2's also tested for a magnet, and the other methods have spin only where it found one. In a bond or a structure the slab's atoms are marked (s) and the layer's (l), and z is from the slab's highest atom under the layer alone. Atoms count as bonded within 1.22 times the sum of their covalent radii plus 0.1 Å, and hollows of different stacking aren't told apart. Wavenumbers are with the slab held still, so by the reduced mass the stretch of a bond to one of its atoms is too low, by up to about half where that atom is much the lighter. The layer is held still too, so the stretch of a heavy atom's bond to one of its light atoms can be several times too low. The layer serves as the surface. Its atoms stay near their places in the lowest arrangement found in which all touch the slab, and none of the slab's moves by over about 1.8 Å. Each energy is taken against that layer alone. Whatever the equation names is added to the whole layer. Whether such a layer would form, or last at a process's temperature, isn't tested here. Each reactant and product is at its lowest found, in a cell of its own with the whole layer.", "the_layer_alone_in_rev-vdW-DF2": {"copies_by_their_bonds": {"B to 3 Ir": 8, "B to 2 Ir": 5, "B to 5 Ir": 4, "B to 1 Ir": 1}, "contacts_of_bonding_length_between_copies": {"B–B": 19}, "it_rebuilds_the_face": "It moves atoms of the slab by up to about 1.4 Å."}, "search": "The learned potential PET-MAD began 18 scans and 40 guesses with the bonds half made, and refined the lowest. DFT tried 2 of its lowest paths, and a lower one may exist. Moves between sites are taken to be faster than the step.", "known_errors": ["Against 15 barriers of small molecules on Ru, Rh, Ir and NiAl, derived from measurements (three are those of functionals that match molecular beams, one of them RPBE), the mean absolute error was 0.41 eV (46% of the mean size) in rev-vdW-DF2, 0.50 (55%) in r²SCAN+rVV10, 0.35 (39%) in optB88-vdW and 0.16 (18%) in RPBE. On average rev-vdW-DF2 put the 7 from the gas 0.56 eV (77%) too low, the 5 splittings on the surface 0.29 eV (31%) too low and the 3 recombinations 0.28 eV (22%) too high. In rev-vdW-DF2, 29 differences between them of over 0.2 eV (0.87 on average) were 58% off, and 86% had the right sign. So rev-vdW-DF2 missed our pass mark (0.2 eV and 25%, with differences under 50% off and 85% right in sign). RPBE met it. Trends between faces are barely tested. No measured case had a halogen, a precursor or a large ligand, or was on Mo or a silicide.", "In all 26 whole reactions that were checked against tabulated enthalpies (of metal halides, carbonyls and RuO₄), all four methods put the way from the gaseous precursor to the film too far uphill, by a mean 1.6 to 1.9 eV a molecule (47% to 57% of the mean size). Their spread doesn't show this error, and how it's shared among the steps is unknown.", "That check is of clean faces. Among spectators only two values were checked, water's binding among O on Ru and CO's barrier to burning among O on Rh (with 0.44 of a layer, against the measured 0.5), and the mean absolute error was 0.18 eV (20% of the mean size) in rev-vdW-DF2, 0.33 (37%) in r²SCAN+rVV10, 0.18 (21%) in optB88-vdW and 0.27 (30%) in RPBE. These are too few for a pass.", "A lower arrangement may exist. A fragment that is no step's reactant has seldom had such a start.", "Of 161 random states and tops on covered faces, a search twice as long from another seed found one lower by over 0.1 eV for 29 (18%), by 1.12 eV at most, and only a higher one for 25. It found one for 1 of the 2 that had none.", "In 14 random cases with no spin in the narrower cells, VASP's r²SCAN+rVV10 gave the saddles' heights over their two ends within 0.008 eV of this program's on average (1.0% of their mean size), and 0.04 eV at worst."], "outcome": "The top is a saddle that was converged on DFT's forces, with a negative curvature along its mode. DFT relaxations from its two sides gave the structures before and after it. Those could stop at 0.05 eV/Å, so either may be a shelf and no true minimum.", "top_above_the_reactants_eV": {"covered": {"rev-vdW-DF2": 0.58, "r²SCAN+rVV10": 0.8, "optB88-vdW": 0.4, "RPBE": 0.74, "range": "0.40 eV, 63% of their mean size (0.40 eV without RPBE)"}, "clean": {"rev-vdW-DF2": 0.82, "r²SCAN+rVV10": 0.81, "optB88-vdW": 0.8, "RPBE": 0.88}}, "top_above_the_products_eV": {"covered": {"rev-vdW-DF2": 1.69, "r²SCAN+rVV10": 1.91, "optB88-vdW": 1.4, "RPBE": 1.6, "range": "0.51 eV, 31% of their mean size (0.51 eV without RPBE)"}, "clean": {"rev-vdW-DF2": 0.42, "r²SCAN+rVV10": 0.47, "optB88-vdW": 0.41, "RPBE": 0.36}}, "reaction_energy_eV": {"covered": {"rev-vdW-DF2": -1.11, "r²SCAN+rVV10": -1.11, "optB88-vdW": -1.0, "RPBE": -0.86, "range": "0.25 eV, 25% of their mean size (0.11 eV without RPBE)", "signs": "agree"}, "clean": {"rev-vdW-DF2": 0.41, "r²SCAN+rVV10": 0.34, "optB88-vdW": 0.38, "RPBE": 0.52}}, "rise_of_the_top_from_the_clean_face_eV": {"rev-vdW-DF2": -0.82, "r²SCAN+rVV10": -0.65, "optB88-vdW": -0.95, "RPBE": -0.77, "range": "0.30 eV, 38% of their mean size (0.30 eV without RPBE)", "signs": "agree"}, "rates": {"about": "By transition-state theory, at kT/h over the highest in free energy of the top and the two sides, with no tunnelling, diffusion or count of equivalent paths. Where two fragments meet, a constant is per site, and is to be multiplied by both coverages. The adsorbate's atoms vibrate harmonically on a rigid slab, with imaginary modes and those under 50 cm⁻¹ raised to that, which understates the entropy of what is loosely bound. They leave out the layer's own vibrations and the entropy of its arrangements.", "°C": [200, 300, 400], "forward": {"rev-vdW-DF2_zero_point_change_to_the_top_eV": 0.01, "rev-vdW-DF2_prefactor_over_the_top_at_300_°C_per_s": "7.0e+11", "log10_rate_constant_per_s": {"rev-vdW-DF2": [5.6, 6.7, 7.4], "r²SCAN+rVV10": [3.2, 4.7, 5.8], "optB88-vdW": [7.4, 8.2, 8.7], "RPBE": [3.8, 5.2, 6.2], "range": [4.2, 3.5, 2.9], "range_without_RPBE": [4.2, 3.5, 2.9]}}, "backward": {"rev-vdW-DF2_zero_point_change_to_the_top_eV": -0.01, "rev-vdW-DF2_prefactor_over_the_top_at_300_°C_per_s": "2.0e+12", "log10_rate_constant_per_s": {"rev-vdW-DF2": [-5.6, -2.5, -0.3], "r²SCAN+rVV10": [-8.0, -4.4, -1.9], "optB88-vdW": [-2.6, 0.0, 1.9], "RPBE": [-4.7, -1.7, 0.4], "range": [5.4, 4.4, 3.8], "range_without_RPBE": [5.4, 4.4, 3.8]}}}, "in_rev-vdW-DF2": {"apart": {"IrF*": "Ir to 4 B and 1 Ir", "Ir*": "Ir to 4 B and 4 Ir", "F*": "F to 1 B"}, "along_the_path": {"before": {"eV_against_the_top_on_the_structures_mesh": -0.41, "parting_Ir1–F2_Å": 2.31, "bonded": "Ir to 4 B and 1 Ir; F to 1 B"}, "top": {"eV_against_the_top_on_the_structures_mesh": 0.0, "parting_Ir1–F2_Å": 2.45, "bonded": "Ir to 4 B and 1 Ir; F to 1 B"}, "after": {"eV_against_the_top_on_the_structures_mesh": -0.31, "parting_Ir1–F2_Å": 2.96, "bonded": "Ir to 4 B; F to 1 B"}}, "at_the_top": {"bonds_to_the_slab_Å": {"Ir1–B(l)": [1.97, 2.03, 2.05, 2.44], "Ir1–Ir(s)": [2.95], "F2–B(l)": [1.38]}, "bader_charge_e": -1.22, "bader_charges_e": {"Ir1": -0.38, "F2": -0.84}, "work_function_eV": {"the_layer_alone": 5.52, "with_it": 5.39}, "wavenumbers_cm-1": "86 138 186 204 261 610", "structure_Å": "Ir1 0.00 0.00 1.66; F2 -2.36 -0.58 1.34; Ir(s) -0.56 1.06 -1.03; B(l) 0.37 1.83 0.88; B(l) 1.85 0.58 1.32; B(l) 1.88 -1.34 0.86; B(l) 0.27 -1.44 0.22; B(l) -2.70 -1.05 0.09"}}, "doubts": ["Some of these results are doubtful; see the notes after them."], "notes_on_the_results": {"doubts": ["Ir* moves distant atoms of the slab or the layer by up to 0.67 Å, so its energy may include a change of the face itself.", "In rev-vdW-DF2 1 of 4 starts of Ir* didn't stay as they were. The lowest of those moved an atom of the surface by 1.6 Å, 0.71 eV above the given state.", "On a rigid slab the saddle has no imaginary mode, so its lowest one is left out of the rates.", "The top moves distant atoms of the slab or the layer by up to 0.72 Å, so its energy may include a change of the face itself."]}, "run_times": ["a search for a fragment's layers with the learned potential PET-MAD (98 atoms): 4,020 s on 16 vCPUs (AMD EPYC).", "anneals by molecular dynamics, and relaxations with a learned potential, and not DFT (90 atoms): 106 s on one shared H100.", "relaxations with a learned potential, and not DFT (90 atoms): 2 s on one shared H100.", "rev-vdW-DF2 relaxation of a slab in our DFT code, 5 runs (90 atoms): 110 to 221 s each on 16 vCPUs (AMD EPYC, Intel Xeon).", "rev-vdW-DF2 single point on a slab in our DFT code, with a search for lower electronic states, 3 runs (90 to 92 atoms): 95 to 423 s each on 16 vCPUs (AMD EPYC, Intel Xeon).", "a search for a fragment's poses with the learned potential PET-MAD (92 atoms): 259 s on 16 vCPUs (AMD EPYC).", "a search for a step's saddles with the learned potential PET-MAD (92 atoms): 1,410 s on 16 vCPUs (Intel Xeon).", "rev-vdW-DF2 search for a saddle and its ends in our DFT code, with the learned potential PET-MAD choosing the steps (92 atoms): 1,040 s on 16 vCPUs (AMD EPYC).", "r²SCAN+rVV10 single point on a slab in our DFT code, with a search for lower electronic states, 2 runs (90 to 92 atoms): 171 to 199 s each on 16 vCPUs (AMD EPYC).", "optB88-vdW single point on a slab in our DFT code, with a search for lower electronic states, 2 runs (90 to 92 atoms): 75 to 82 s each on 16 vCPUs (AMD EPYC).", "RPBE single point on a slab in our DFT code, with a search for lower electronic states, 2 runs (90 to 92 atoms): 61 to 69 s each on 16 vCPUs (AMD EPYC).", "rev-vdW-DF2 force constants of an adsorbate by finite differences in our DFT code (92 atoms): 196 s on 16 vCPUs (AMD EPYC)."]}